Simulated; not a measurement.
{"formula": "CaCu2(P2O7)2", "space_group": "P-1", "property": "spin–orbit splittings at the band edges", "method": {"name": "r²SCAN with spin–orbit coupling", "program": "dft", "known_error": "In our tests on 11 semiconductors with no atom heavier than tellurium, r²SCAN's split-off energies were typically 5% under the measured ones (in Carrier and Wei, arXiv:cond-mat/0403409), while its gaps are usually too narrow, and its spin splittings have had only one test against measurement (Sakano et al., arXiv:1205.3005)."}, "notes": ["The bands, and so the gap, were made self-consistent with spin–orbit coupling, with no atom moved.", "The crystal has an inversion, which with time reversal keeps every level twofold, so no band's spins are split.", "Coordinates of k are in the reciprocal axes of the conventional cell.", "The remaining notes are on the crystal's structure and ground state.", "In our tests on oxides and fluorides of Cu or Ag that is beyond divalent, the gap in r²SCAN was typically 45 to 65% narrower than HSE06's, which may itself be too wide."], "structure": {"cell": {"a": 5.289, "b": 7.88, "c": 12.699, "alpha": 90.89, "beta": 92.59, "gamma": 89.8}, "sites": [["Ca", "2i", 0.2129, 0.1788, 0.2283], ["Cu", "2i", 0.2297, 0.1443, 0.8787], ["Cu", "2i", 0.2628, 0.6401, 0.6228], ["P", "2i", 0.1889, 0.3019, 0.512], ["P", "2i", 0.2349, 0.5322, 0.8346], ["P", "2i", 0.2655, 0.0289, 0.6678], ["P", "2i", 0.3185, 0.8098, 0.9861], ["O", "2i", 0.0349, 0.442, 0.1988], ["O", "2i", 0.0896, 0.1233, 0.7434], ["O", "2i", 0.1005, 0.6613, 0.4942], ["O", "2i", 0.1391, 0.8514, 0.6574], ["O", "2i", 0.2022, 0.9073, 0.8892], ["O", "2i", 0.1944, 0.842, 0.0862], ["O", "2i", 0.2161, 0.1115, 0.5559], ["O", "2i", 0.2857, 0.6162, 0.9498], ["O", "2i", 0.314, 0.3014, 0.4091], ["O", "2i", 0.3102, 0.4105, 0.6021], ["O", "2i", 0.3424, 0.3537, 0.8463], ["O", "2i", 0.3885, 0.1624, 0.0122], ["O", "2i", 0.4141, 0.627, 0.7611], ["O", "2i", 0.463, 0.975, 0.2994]], "relaxed_in": "r²SCAN", "starting_structure": "a calculated one from the Materials Project"}, "values": {"r²SCAN_gap_without_the_coupling_eV": 0.87, "r²SCAN_gap_with_the_coupling_eV": 0.86, "valence_top_at": "zone-boundary point k = (0.5, 0.5, 0)", "conduction_bottom_at": "near k = (0.35, 0, 0.02)", "valence_spin_splitting_meV": 0, "valence_spin_splitting_coefficient_α_eV_Å": 0, "conduction_spin_splitting_meV": 0, "conduction_spin_splitting_coefficient_α_eV_Å": 0}, "ground_state": {"method": "r²SCAN", "program": "dft", "energy_above_hull_meV_per_atom": 84, "magnetic_order": "none"}, "notes_on_the_results": {"notes": ["Without the coupling, neither edge is a threefold level that lies clear of the other bands, so no split-off energy is given."]}, "run_times": {"this_property": ["r²SCAN+SOC single point with band energies (42 atoms, 30 k-points, with a search for the band edges over many further k-points): 52 s on 16 vCPUs (AMD EPYC)."]}}